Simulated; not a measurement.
{"formula": "SrBiO3", "space_group": "R3", "property": "dielectric response", "method": {"name": "r²SCAN perturbation theory, at 0 K", "program": "dft", "known_error": "In our tests of r²SCAN on salts of Pb or Bi, without spin–orbit coupling, the static permittivity was typically 17% from the measured one and up to 68% (12 crystals), and no electronic permittivity under 10 was compared with a measurement."}, "notes": ["r²SCAN can greatly overstate the polar distortion of a salt of Pb or Bi, and the frequencies and the static permittivity may then be well off.", "The indices and the reflectance, at normal incidence, hold well below the gap and above the vibrations, and the polarisability is by Clausius and Mossotti's relation. A single permittivity is a mean over directions, and the single index and the reflectance follow from the mean electronic permittivity. The principal indices are listed lowest first, and the birefringence is their spread.", "Tensors have x along a and y in the plane of a and b, and a Born tensor is that of the atom at its site's listed position, with a row for each direction of the field. An element's sites are numbered in the structure's order.", "The listed frequencies are harmonic, at Γ and transverse, with each degenerate set given once. Stability away from Γ wasn't calculated.", "The static permittivity is for a cell that keeps its shape, so it leaves out any part from a piezoelectric strain.", "The remaining notes are on the crystal's structure and ground state.", "The gap in r²SCAN is typically 20 to 30% too narrow, by our tests."], "caution": "Some of these results are doubtful; see the notes after them.", "values": {"static_permittivity": 22.1, "electronic_permittivity": 4.58, "ionic_permittivity": 17.5, "refractive_index": 2.14, "principal_refractive_indices": [1.955, 2.226, 2.226], "birefringence": 0.271, "reflectance_below_the_gap": 0.132, "electronic_polarisability_Å3_per_formula_unit": 10.7, "static_permittivity_tensor": [[27.4, 0, 0], [0, 27.4, 0], [0, 0, 11.6]], "electronic_permittivity_tensor": [[4.95, 0, 0], [0, 4.95, 0], [0, 0, 3.82]], "born_charges_e": [{"site": "Sr1", "mean": 2.69, "tensor": [[2.6, 0.2, 0], [-0.2, 2.6, 0], [0, 0, 2.86]]}, {"site": "Sr2", "mean": 2.57, "tensor": [[2.45, 0.01, 0], [-0.01, 2.45, 0], [0, 0, 2.81]]}, {"site": "Bi1", "mean": 4.36, "tensor": [[4.94, 0, 0], [0, 4.94, 0], [0, 0, 3.21]]}, {"site": "Bi2", "mean": 4.35, "tensor": [[5.24, -0.05, 0], [0.05, 5.24, 0], [0, 0, 2.57]]}, {"site": "O1", "mean": -2.32, "tensor": [[-2.99, -0.74, 0.12], [-0.34, -2.15, -0.37], [0.53, -0.37, -1.84]]}, {"site": "O2", "mean": -2.33, "tensor": [[-2.99, 0.69, 0.17], [0.39, -2.03, 0.36], [0.12, 0.44, -1.98]]}], "infrared_active_frequencies_cm-1": [100, 105, 140, 140, 160, 168, 186, 222, 248, 262, 284, 308, 353, 430, 446, 475, 496, 576], "permittivity_that_each_adds": [0.05, 4.98, 1.8, 0.45, 0.92, 1.86, 1.59, 0.02, 2.7, 0.02, 1.48, 0.82, 0.02, 0.15, 0.15, 0.14, 0.37, 0.0], "other_optical_frequencies_cm-1": [], "highest_polar_longitudinal_frequency_cm-1": 578}, "structure": {"cell": {"a": 6.001, "c": 15.801}, "sites": [["Sr", "3a", 0, 0, 0], ["Sr", "3a", 0, 0, 0.2686], ["Bi", "3a", 0, 0, 0.4842], ["Bi", "3a", 0, 0, 0.7834], ["O", "9b", 0.0628, 0.388, 0.066], ["O", "9b", 0.068, 0.7305, 0.55]], "relaxed_in": "r²SCAN", "starting_structure": "a calculated one from the Alexandria database"}, "ground_state": {"method": "r²SCAN", "program": "dft", "energy_above_hull_meV_per_atom": 39, "magnetic_order": "none"}, "notes_on_the_results": {"notes": ["The k-mesh may be coarse for the vibrations. It wasn't refined further, since a small error in their forces would change the static permittivity by under 4%.", "Of the 17.5 that the ions add to the mean permittivity, 4.98 comes from the vibration at 105 cm⁻¹ (kinetic energy 59% Bi, 28% Sr and 13% O), 2.70 from that at 248 cm⁻¹ (78% O and 18% Bi) and 1.86 from that at 168 cm⁻¹ (61% Sr, 22% Bi and 17% O). The polar vibrations' mean frequency, weighted by what each adds and taken over inverse squares, is 149 cm⁻¹.", "The lowest optical vibration's kinetic energy is 88% Bi and 10% Sr, and the highest one's 100% O.", "The remaining notes are on the crystal's structure and ground state.", "The crystal lies 39 meV per atom above another structure of this formula, a measured one (COD 1008815) in space group P2_1/c."]}, "run_times": {"this_property": ["r²SCAN DFPT Γ-point phonons, permittivity and Born charges with their ground state (10 atoms, 98 k-points, further k-points of its own for the field's response): 24 s on 16 vCPUs (AMD EPYC)."]}}